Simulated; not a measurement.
{"formula": "PdSnF6", "space_group": "R-3", "property": "lattice thermal conductivity", "of": {"temperature_K": 300}, "method": {"name": "the phonons' Boltzmann equation with three-phonon, four-phonon and isotope scattering but none by spins, and wave-like tunnelling between branches, on forces from r²SCAN", "program": "The DFT code, phono3py 4.13 and FourPhonon 1.3, with our own scripts for the force constants", "known_error": "In our test of r²SCAN near 300 K on 44 crystals that are bonded in three dimensions, it lay typically 13% above single crystals' measured values and 50% above polycrystals', and one in ten was off by a factor of 2. None of those was a metal or a magnet, or held hydrogen."}, "notes": ["The crystal is taken as perfectly ordered, and any mixing of its elements on one kind of site, as in a solid solution, would usually lower the conductivity, and greatly if their masses differ widely.", "The conductivity is a mean over directions, for the perfect lattice as it is at 0 K, whether or not that survives to this temperature.", "The force constants were fitted to the forces in 84 randomly displaced supercells, with Born charges found by perturbation theory with PBEsol+U, on the crystal as relaxed in that, with a U of 3.5 eV on Pd.", "The forces are those of the antiferromagnetic state that was calculated, at 0 K. Heat that the spins carry is left out, and so is their scattering of phonons. That scattering would lower the lattice's part, above all where the spins are disordered. In our test at 300 K, MnF₂, MnO and MnTe, and NiO and Fe₂O₃ with a U, came out at 0.7 to 1.4 times their measured conductivities, but Cr₂O₃ at 3.4 times.", "The strongest bonds set the cubic forces' share, which says little of a loosely held atom.", "The carriers' medians are weighted by the heat that each mode carries, and that of the free path needn't be the product of the other two. These medians follow whichever modes still carry the heat, so more scattering can raise them.", "Branches are counted from the lowest at each wavevector.", "The phonons' mesh has 1,089 wavevectors, and a listed mode's share of the heat is that of all its equivalent wavevectors together. The modes nearest Γ also stand for the longer waves that the mesh misses, so their shares, and those of the lowest frequencies, depend on the mesh. The four-phonon rates are sampled at random, so the lifetime and share of a mode that is scattered mostly that way can be far off.", "Tunnelling between branches is in the conductivity, and is left out of the shares of the heat and of the medians.", "The heat capacity and the diffusivity too are the vibrations' alone.", "Wavevectors q are in the reciprocal axes of the conventional cell.", "The values leave out spin–orbit coupling.", "The remaining notes are on the crystal's structure and ground state.", "r²SCAN can choose the wrong magnetic order, or give one to a crystal that really has none."], "caution": "The crystal's structure or ground state is in some doubt; see the notes after the results.", "structure": {"cell": {"a": 5.182, "c": 14.554}, "sites": [["Pd", "3a", 0, 0, 0], ["Sn", "3b", 0, 0, 0.5], ["F", "18f", 0.0182, 0.3605, 0.2454]], "relaxed_in": "r²SCAN", "starting_structure": "a calculated one, made by putting other elements into a structure from the Materials Project or the Crystallography Open Database and relaxing it with the learned potential PET-OMat"}, "values": {"conductivity_W_per_m_K": 5.3, "conductivity_by_axis_W_per_m_K": {"a": 4.7, "b": 4.7, "c": 6.6}, "isotopically_pure_conductivity_W_per_m_K": 5.3, "conductivity_in_100_nm_grains_W_per_m_K": 4.0, "conductivity_by_axis_within_one_100_nm_grain_W_per_m_K": {"a": 3.6, "b": 3.6, "c": 4.9}, "frequency_below_which_heat_is_carried_in_100_nm_grains_cm-1": {"50%": 56, "90%": 120}, "percent_of_heat_by_the_lowest_three_branches_in_100_nm_grains": 85, "lattice_thermal_diffusivity_mm2_per_s": 2.1, "isochoric_heat_capacity_MJ_per_m3_K": 2.48, "heat_carriers": {"median_free_path_nm": 21, "median_speed_km_per_s": 2.7, "median_lifetime_ps": 7.9, "percent_of_heat_capacity_that_carries_half_the_heat": 2.2}, "frequency_below_which_heat_is_carried_cm-1": {"50%": 47, "90%": 103}, "percent_of_heat_by_frequency_cm-1": {"0 to 20": 15, "20 to 40": 25, "40 to 60": 26, "60 to 80": 18, "80 to 100": 6, "100 to 120": 3, "120 to 140": 2, "140 to 160": 1, "over 160": 4}, "percent_of_heat_by_branch": {"1": 39, "2": 32, "3": 17, "4": 2, "5": 1, "6": 2, "7 to 24": 6}, "modes_that_carry_the_most_heat": [{"branch": 1, "at": "q = (1/11, 0, 0)", "equivalent_wavevectors": 6, "frequency_cm-1": 12, "speed_km_per_s": 3.2, "lifetime_ps": 72, "percent_of_heat": 5.0}, {"branch": 2, "at": "q = (1/11, 0, 0)", "equivalent_wavevectors": 6, "frequency_cm-1": 16, "speed_km_per_s": 3.8, "lifetime_ps": 39, "percent_of_heat": 3.8}, {"branch": 3, "at": "q = (1/11, 0, 0)", "equivalent_wavevectors": 6, "frequency_cm-1": 23, "speed_km_per_s": 4.2, "lifetime_ps": 22, "percent_of_heat": 2.6}, {"branch": 2, "at": "q = (0, 1/11, 1/3)", "equivalent_wavevectors": 6, "frequency_cm-1": 19, "speed_km_per_s": 3.1, "lifetime_ps": 35, "percent_of_heat": 2.3}, {"branch": 1, "at": "q = (0, 1/11, 1/3)", "equivalent_wavevectors": 6, "frequency_cm-1": 16, "speed_km_per_s": 2.2, "lifetime_ps": 56, "percent_of_heat": 1.8}, {"branch": 1, "at": "q = (2/11, 0, 0)", "equivalent_wavevectors": 6, "frequency_cm-1": 24, "speed_km_per_s": 3.2, "lifetime_ps": 23, "percent_of_heat": 1.2}, {"branch": 1, "at": "q = (1/11, 1/11, 0)", "equivalent_wavevectors": 6, "frequency_cm-1": 17, "speed_km_per_s": 1.9, "lifetime_ps": 55, "percent_of_heat": 1.1}, {"branch": 3, "at": "q = (1/11, 0, 1/3)", "equivalent_wavevectors": 6, "frequency_cm-1": 37, "speed_km_per_s": 3.9, "lifetime_ps": 11, "percent_of_heat": 1.1}], "heat_capacity_weighted_anharmonic_linewidth_percent_of_frequency": 3.3, "cubic_forces_at_classical_thermal_displacements_percent_of_harmonic": 20, "four_phonon_percent_of_heat_carrying_phonons_scattering": 21, "tunnelling_percent_of_conductivity": 5}, "ground_state": {"method": "r²SCAN", "program": "dft", "energy_above_hull_meV_per_atom": 0, "magnetic_order": "antiferromagnetic"}, "notes_on_the_results": {"notes": ["The conductivity would be 27% higher without four-phonon scattering, and 1% lower in the relaxation-time approximation.", "Our own correction for the longest sound waves, which phono3py's mesh samples poorly, gives 9% of the conductivity.", "The grains' walls are taken to scatter every phonon. The conductivity in grains includes 0.29 W/(m K) of tunnelling, which was calculated again with the walls' scattering added to the modes' widths. The values by axis within one grain include tunnelling.", "Tunnelling isn't calculated again for the mean values without four-phonon scattering and with one isotope of each element, but is held at 0.29 W/(m K).", "By the fitted force constants, the lowest optical mode at Γ is 121 cm⁻¹, with 100% of its kinetic energy on F; and the lowest mode of the waves that double the cell, at q = (0, 1/2, 1), is 54 cm⁻¹, with 38% of its kinetic energy on Sn, 37% on Pd and 25% on F. A mode can be low because its atoms are heavy, so these shares needn't show which atom is held most loosely.", "A separate calculation of its harmonic spectrum, by frozen waves, found no imaginary mode at its own wavevectors.", "The remaining notes are on the crystal's structure and ground state.", "Without a U, the gap in r²SCAN of a compound with moments on an open d shell can be several times too narrow."]}, "run_times": {"this_property": ["Drawing of randomly displaced supercells: 2 s on 4 vCPUs (Intel Xeon).", "r²SCAN single point, 88 runs (spin-polarised): from 9 s (48 atoms, 6 k-points) to 39 s (80 atoms, 2×2×2 k-mesh) on 16 vCPUs (AMD EPYC), summing to 31 min.", "PBEsol+U single point (16 atoms, 49 k-points, spin-polarised): 8 s on 4 vCPUs (AMD EPYC).", "PBEsol+U single point (16 atoms, 196 k-points, spin-polarised): 8 s on 16 vCPUs (AMD EPYC).", "PBEsol+U relaxation (16 atoms, 49 k-points, spin-polarised, 6 steps): 7 s on 16 vCPUs (AMD EPYC).", "PBEsol+U single point with band energies, 2 runs (16 atoms, 196 k-points, spin-polarised): 8 s (bands at 10 k-points) and 12 s (bands at 47 k-points) on 16 vCPUs (AMD EPYC).", "PBEsol+U DFPT permittivity and Born charges with their ground state (16 atoms, 64 k-points, further k-points of its own for the field's response, spin-polarised): 18 s on 16 vCPUs (AMD EPYC).", "phono3py and FourPhonon, phonon Boltzmann transport with three-phonon scattering and randomly sampled four-phonon processes, after a fit of force constants to given forces (8 atoms, 1,089 three-phonon q-points): 2.6 min on 16 vCPUs (AMD EPYC).", "Together these used 9.1 vCPU-hours."]}}